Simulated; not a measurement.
{"formula": "YMg3Ni8", "space_group": "R3m", "property": "orbital make-up of the electronic states", "method": {"name": "r²SCAN, with Löwdin's projections of the states", "program": "our DFT code", "known_error": "In our tests on 61 crystals, our DFT code and VASP agreed within 0.05 eV on a centre and 1 point on a share nine times in ten, but another choice of orbitals often changes a share by 10 to 60% of itself, and typically moves a centre by 0.1 eV, or by 0.3 for an early metal's d and 0.7 for a metal's p."}, "notes": ["Our DFT code projects the states on free atoms' orbitals, made orthogonal by Löwdin's method, and our own script averages over energy, so counts and shares are approximate.", "A shell's centre is the mean energy of the middle 80% of its filled states, over all its element's atoms, and its marks are the means around their 10% and 90% points. Its count includes its share of the bonds, so a formally empty shell has one too.", "Energies are from the Fermi level, and states are counted down to −12 eV, or −17 for Y 4d. A shell may have gaps between its marks, so its centre is a mean and needn't be a level. Weight in a distant band can pull a mark far out, and the centre too.", "Densities of states are of both spins, and are converged to about 5%, except beside narrow peaks and in dips. Those at the Fermi level are averaged over about 0.1 eV, so beside a steep edge they take in its tail.", "The rest of the states lies in shells that aren't named, such as most elements' outer s, or in no orbital, as between the atoms. Most metals' empty p shells aren't projected on, so their neighbours' counts and shares take in part of that weight.", "The d shell of Y is wide enough to take in part of the neighbours' states, so its weight in the filled states and at the Fermi level can be too high."], "caution": "The crystal's structure or ground state is in some doubt; see the notes after the results.", "values": {"filled_shells": {"Y 4d": {"electrons_per_atom": 2.7, "centre_eV": -2.62, "lower_mark_eV": -4.7, "upper_mark_eV": -0.6}, "Ni 3d": {"electrons_per_atom": 8.9, "centre_eV": -1.83, "lower_mark_eV": -3.3, "upper_mark_eV": -0.6}}, "states_at_the_fermi_level_per_eV_per_atom": 1.01, "mean_states_per_eV_per_atom_in_ranges_from_the_fermi_level": {"−1.5 to 0 eV": 1.76, "−0.3 to 0 eV": 1.13, "0 to 0.3 eV": 0.72, "0 to 1.5 eV": 0.51}, "shares_at_the_fermi_level_percent": {"Ni 3d": 77, "Y 4d": 6, "the rest": 17}, "states_at_the_fermi_level_per_eV_per_atom_of_its_element": {"Y 4d": 0.77, "Ni 3d": 1.16}}, "structure": {"cell": {"a": 4.835, "c": 23.83}, "sites": [["Y", "3a", 0, 0, 0], ["Mg", "3a", 0, 0, 0.1281], ["Mg", "3a", 0, 0, 0.4974], ["Mg", "3a", 0, 0, 0.6175], ["Ni", "3a", 0, 0, 0.311], ["Ni", "3a", 0, 0, 0.8119], ["Ni", "9b", 0.1665, 0.8335, 0.397], ["Ni", "9b", 0.1681, 0.8319, 0.8936]], "relaxed_in": "r²SCAN", "starting_structure": "a calculated one from the Alexandria database"}, "ground_state": {"method": "r²SCAN", "program": "our DFT code", "energy_above_hull_meV_per_atom": 15, "magnetic_order": "none", "kind_of_order_is_decided_in_this_method": false}, "notes_on_the_results": {"notes": ["Within 1.5 eV of the Fermi level the density of states, per eV and atom and averaged over about 0.1 eV, is highest (3.45) at −0.90 eV. It stays above half of that from −1.13 to −0.63 eV. Within 1.5 eV of the Fermi level it is lowest (0.42) at +0.40 eV.", "The remaining notes are on the crystal's structure and ground state.", "The magnetic order is undecided, since the lowest states are too close to rank with confidence."]}, "run_times": {"this_property": ["Our DFT code, r²SCAN single point with density of states (12 atoms, 9×9×9 k-mesh, 16×16×16 k-mesh for the density of states): 77 s on 16 vCPUs (AMD EPYC)."]}}